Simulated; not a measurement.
{"formula": "Y6TeO12", "space_group": "R-3", "property": "point defect", "of": {"defect": "C on O's site", "site": ["O", "18f", 0.0408, 0.185, 0.8888]}, "method": {"name": "r²SCAN supercell at one k-point, searched from several starting structures in PBEsol, relaxed in VASP, given its energies by single points in our DFT code, corrected for its size, and set against HSE06's band edges", "program": "VASP 6.6.1 for the supercells' structures, with our DFT code for their energies, our DFT code for the band edges and the permittivity, and pydefect 0.10.1 for the correction", "known_error": "Twenty-four acceptors' levels were 0.26 eV from measured ones on average, and mostly too deep; formation energies were 0.5 eV off for Schottky and Frenkel pairs, nearly all in halides, and a like calculation of neutral oxygen vacancies was 0.8 eV off. All those tests but the oxygen vacancies' had VASP's energies for the supercells, and not our DFT code's. The cells weren't relaxed again in our DFT code, which would usually change the energies only slightly. A capture's relaxation and emission peak are more sensitive to that."}, "notes": ["The remaining notes are on the crystal's structure and ground state.", "The gap in r²SCAN is typically 20 to 30% too narrow, by our tests."], "caution": "Some of these results are doubtful; see the notes after them.", "structure": {"cell": {"a": 9.784, "c": 9.333}, "sites": [["Y", "18f", 0.0415, 0.2532, 0.6441], ["Te", "3a", 0, 0, 0], ["O", "18f", 0.0318, 0.2241, 0.4011], ["O", "18f", 0.0408, 0.185, 0.8888]], "relaxed_in": "r²SCAN", "starting_structure": "a calculated one from the Materials Project"}, "values": {"host_band_gap_eV": 4.75, "stable_charges": null, "transition_levels": [{"charges": "+4/+3", "above_valence_band_eV": 1.8, "below_conduction_band_eV": 2.95}, {"charges": "+3/+2", "above_valence_band_eV": null, "below_conduction_band_eV": null}, {"charges": "+2/+1", "above_valence_band_eV": null, "below_conduction_band_eV": null}, {"charges": "+1/0", "above_valence_band_eV": 3.06, "below_conduction_band_eV": 1.69}], "formation_energy_with_fermi_level_at_valence_band_top_eV": {"+4": -3.44, "+3": -1.64, "+2": null, "+1": 3.35, "0": 6.41}, "formation_energy_with_fermi_level_in_mid_gap_eV": null, "growth_for_these_energies": {"favours_the_defect": "most", "chemical_potentials_from_elements_at_0_K_eV": {"C": -1.0, "O": -2.18}, "in_equilibrium_with": ["elemental Te", "solid Y₂O₃ from the Materials Project", "solid Y₂O₂(CO₃) (structure by analogy)"]}, "unpaired_electrons": {"+4": 0, "+3": 1, "+2": 0, "+1": 1, "0": 0}}, "ground_state": {"method": "r²SCAN", "program": "our DFT code", "energy_above_hull_meV_per_atom": 0, "magnetic_order": "none"}, "notes_on_the_results": {"notes": ["Charges from +4 to −2 were calculated, in a supercell of 76 atoms whose images lie 9.8 Å apart. There, at one mean-value k-point, away from Γ, VASP relaxed 25 defect structures with PBEsol, and then, with r²SCAN, the best at each charge that the defect held. A relaxation stops, often at its first step in the second functional, once it is predicted to gain under 4 meV more in the first or 8 meV in the second, and that gain is counted. One that runs out of steps may have up to 50 meV left. The size correction (after Kumagai and Oba) uses a static permittivity of 13.5 to 14.3 by axis. Of two sites it is on the one that is lowest at a charge of −2, by 2.74 eV in PBEsol. Its other charges were started only there, and on another site its levels may differ.", "Aligned by the mean electrostatic potential, HSE06's valence-band top lies 0.77 eV below r²SCAN's, and its conduction-band bottom 0.33 eV above r²SCAN's, whose gap is 3.64 eV with the supercell's settings. These values leave out spin–orbit coupling, which hardly changes the ground state's gap. Unless it is said below, a deep level stays put while those edges move, so its depth changes by that edge's shift.", "The formation energies and levels are from single points in our DFT code with r²SCAN, at the same k-point, on the structures that VASP relaxed: the perfect cell's and the defect's at charges of +4, +3, +2, +1, 0, −1 and −2. The elements' energies are our DFT code's too, as the chemical potentials are. The structures, the spins, the orbitals that decide which states count and the relaxation that follows a capture are VASP's. So are r²SCAN's own gap and band edges above, and the energy by which the perfect crystal traps a carrier, which therefore compares only roughly with the energies here.", "At a charge of −2, it has 2 O at 1.41 Å, 1 Te at 2.13 Å and 2 Y at 2.61 to 2.71 Å, where O had 1 Te at 1.95 Å and 3 Y at 2.38 to 2.66 Å (of which 1 Y is now 3.95 Å away), and lies 1.4 Å off the site, and one Te atom has moved 1.0 Å off its site. At a charge of 0, it has 2 O at 1.37 to 1.40 Å, 1 Te at 2.13 Å and 2 Y at 2.60 to 2.72 Å, where O had 1 Te at 1.95 Å and 3 Y at 2.38 to 2.66 Å (of which 1 Y is now 4.00 Å away), and lies 1.5 Å off the site, and one Te atom has moved 1.0 Å off its site. At a charge of +1, with one unpaired electron and 64% of the atoms' spin on one C and two O, it has 2 O at 1.30 Å and 1 Te at 2.10 Å, where O had 1 Te at 1.95 Å and 3 Y at 2.38 to 2.66 Å (of which 3 Y are now 2.86 to 4.22 Å away), and lies 1.7 Å off the site, and one Te atom has moved 1.0 Å off its site. At a charge of +3, with one unpaired electron and 50% of the atoms' spin on one C, it has 3 O at 1.36 Å, where O had 1 Te at 1.95 Å and 3 Y at 2.38 to 2.66 Å (of which 3 Y are now 3.01 to 5.25 Å away and 1 Te is now 2.78 Å away), and lies 2.8 Å off the site, and one O atom has moved 0.7 Å towards the defect's site. At a charge of +4, it has 3 O at 1.28 to 1.32 Å and 1 Y at 2.82 Å, where O had 1 Te at 1.95 Å and 3 Y at 2.38 to 2.66 Å (of which 2 Y are now 2.85 to 4.67 Å away and 1 Te is now 2.65 Å away), and lies 2.2 Å off the site, and one O atom has moved 1.2 Å towards the defect's site.", "At a charge of +2 it or the atoms near it can rearrange, but the best such structure that was found misses being stable by 0.55 eV where it comes nearest: it has 2 O at 1.30 Å and 2 Y at 2.52 to 2.71 Å, where O had 1 Te at 1.95 Å and 3 Y at 2.38 to 2.66 Å (of which 1 Y is now 4.28 Å away and 1 Te is now 2.43 Å away), and lies 1.8 Å off the site, and one Te atom has moved 0.7 Å off its site.", "At a charge of −2, but for the move of the conduction-band bottom to HSE06's, electrons are bound hardly more deeply than in the perfect crystal, if at all, and may lie on the host. So that charge isn't counted. The closed shell at a charge of +2 came out unstable beside a stable open one, from whose structure it wasn't started. So a lower form or spin of it may have been missed, and its energy and levels aren't settled. That charge may be the lowest in mid-gap, so the energy there isn't settled. Whether a charge more negative than 0 is stable isn't known, since that turns on an energy that this method can't give.", "These numbers aren't settled, and are only for information. With the Fermi level at the valence-band top, the formation energy came out at 1.40 eV at a charge of +2, 10.35 eV at −1 and 13.47 eV at −2. Counted from the valence-band top, the runs put the level (+3/+1) at 2.49 eV and the level (0/−2) at 3.53 eV.", "O₂ is taken as no richer than at 1000 K and 1 bar, and all else is at 0 K. With the Fermi level less than 0.86 eV above the valence-band top its energy is below zero, so it would form until it had pushed the Fermi level back.", "The size correction reaches 2.2 eV, so the energy at a charge of +4 is less sure. No charge more positive than +4 was calculated, though it may reach one, so a level may be missing, and the formation energy too high. At a charge of +3 and +4 it has moved so far that it is really an interstitial beside a vacancy. Only the nearest neighbours are listed, so longer bonds may be left out. HSE06 often makes so wide a gap too narrow, by a few tenths of an eV or, in the widest, by over 2 eV, so levels may lie further from one edge or both than is given, and one just inside the true gap may be missed. The edges' error also passes into the formation energies of charged states, and of those with a shallow or localised carrier.", "With two or more holes, this defect may have a lower structure than the search found, since the atoms around it can then bond or move in more ways than were tried. So the values that this is likeliest to change aren't given, and the others are for the structures that were found."]}, "run_times": {"this_property": ["Our DFT code, r²SCAN single point, 9 runs: from 10 s (19 atoms, 54 k-points) to 42 s (76 atoms, 1 k-point, spin-polarised, charged cell) on 4 vCPUs, summing to 4.5 min.", "Our DFT code, HSE06 single point with band energies (19 atoms, 3×3×3 k-mesh, bands at 1 k-point): 40 s on 16 vCPUs (AMD EPYC).", "Our DFT code, r²SCAN single point with band energies (19 atoms, 100 k-points, bands at 4 k-points): 16 s on 4 vCPUs (AMD EPYC).", "Our DFT code, r²SCAN DFPT Γ-point phonons, permittivity and Born charges with their ground state (19 atoms, 54 k-points, further k-points of its own for the field's response): 41 s on 16 vCPUs (AMD EPYC).", "pydefect, finite-size charge corrections, 30 runs: 2 to 3 s each on 4 vCPUs (AMD EPYC), summing to 74 s.", "Its runs, timed or not, include those on the perfect crystal, and any on an element, but not those behind its hull of competing phases."]}}